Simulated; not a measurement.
{"formula": "Nb5MnRu10B4", "space_group": "P4/m", "property": "magnetic moments under pressure", "method": {"name": "r²SCAN, from cells of slightly less and more volume with the shape and atoms relaxed, at 0 K", "program": "dft", "known_error": "In our tests of r²SCAN on three strongly magnetic metals, the net moment's fall with pressure was within 12% of the measured one in two of them, but three times too small in YFe₂, and in 29 crystals whose d ln m/d ln V was 1 or more, another meta-GGA found no magnetic order in half, and typically differed by a factor of two in the rest."}, "notes": ["The remaining notes are on the crystal's structure and ground state.", "A non-collinear magnetic order, of which none was calculated, may be lower.", "r²SCAN can give a metal moments that are too large, or that the real one lacks, and can choose the wrong order."], "structure": {"cell": {"a": 9.321, "c": 3}, "sites": [["Nb", "1a", 0, 0, 0], ["Nb", "4j", 0.1791, 0.3258, 0], ["Mn", "1c", 0.5, 0.5, 0], ["Ru", "2f", 0, 0.5, 0.5], ["Ru", "4k", 0.0722, 0.781, 0.5], ["Ru", "4k", 0.2848, 0.5701, 0.5], ["B", "4j", 0.128, 0.618, 0]], "relaxed_in": "r²SCAN", "starting_structure": "a guess, made by putting other elements into another crystal's structure, and relaxing or resizing it with learned potentials"}, "values": {"log_moment_slope_with_log_volume": 0.87, "hydrostatic_bulk_modulus_GPa": 273}, "ground_state": {"method": "r²SCAN", "program": "dft", "energy_above_hull_meV_per_atom": 0, "magnetic_order": "ferromagnetic"}, "notes_on_the_results": {"notes": ["With 2% less and more volume (steps of 0.02 in ln V), and the shape and atoms relaxed, in the same magnetic order, the pressure changes by +5.72 and −5.22 GPa, which is a bulk modulus of 273 GPa. Each 1% of volume changes a by 0.33% and c by 0.34%.", "The integral of the spin density's size, which is 0.23 μB per atom, changes by −1.75% when squeezed and by +1.74% when stretched, so d ln m/d ln V is 0.87. The net moment changes by −0.109 and +0.106 μB per formula unit."]}, "run_times": {"this_property": ["r²SCAN relaxation in a fixed cell, 5 runs (20 atoms, 352 k-points, spin-polarised): from 27 s (3 steps) to 1.9 min (4 steps) on 16 vCPUs, summing to 6.0 min."]}}